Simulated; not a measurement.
{"formula": "RbLiSnSe2", "space_group": "C2/m", "property": "band gap", "method": {"name": "HSE06, without phonons or spin–orbit coupling, but for the values that name the coupling", "program": "dft", "known_error": "In our tests on 150 semiconductors to which it gave 1 to 4 eV, HSE06 missed the measured gap by 0.3 eV on average, and was up to about 1 eV too narrow in ionic ones."}, "notes": ["HSE06's band edges were sought on its k-mesh, at points where the ground state's bands lie at or near their edges, and where its own levels pointed to a narrower gap. So a place that symmetry doesn't fix is usually taken from those bands, and is only rough.", "The change that spin–orbit coupling makes to the gap is from HSE06 made self-consistent with it.", "Coordinates of k are in the reciprocal axes of the conventional cell."], "caution": "The crystal's structure or ground state is in some doubt; see the notes after the results.", "values": {"band_gap_eV": 1.77, "gap_type": "indirect", "valence_top_at": "near k = (1, 0.28, −0.5)", "conduction_bottom_at": "zone-boundary point k = (1, 0, 0)", "least_direct_gap_eV": 1.95, "least_direct_gap_at": "near k = (0.99, 0, −0.19)", "band_gap_with_spin_orbit_eV": 1.74, "least_direct_gap_with_spin_orbit_eV": 1.92}, "structure": {"cell": {"a": 14.661, "b": 4.097, "c": 10.336, "beta": 111.5}, "sites": [["Rb", "4i", 0.107, 0, 0.211], ["Li", "4i", 0.203, 0, 0.9001], ["Sn", "4i", 0.4336, 0, 0.3395], ["Se", "4i", 0.1807, 0, 0.6355], ["Se", "4i", 0.383, 0, 1.0603]], "relaxed_in": "r²SCAN+rVV10", "starting_structure": "a calculated one from the Alexandria database"}, "ground_state": {"method": "r²SCAN+rVV10", "program": "dft", "energy_above_hull_meV_per_atom": 26, "band_gap_eV": 1.46, "band_gap_with_spin_orbit_eV": 1.43, "magnetic_order": "none"}, "notes_on_the_results": {"notes": ["The remaining notes are on the crystal's structure and ground state.", "The crystal's relaxation moved far from the starting structure.", "The crystal's strongest bonds, judged by their lengths, formed layers before its relaxation, and now form a three-dimensional network."]}, "run_times": {"this_property": ["HSE06 single point with band energies, 2 runs (10 atoms): 12 s (16 k-points, bands at 2 k-points) and 21 s (60 k-points, bands at 6 k-points) on 16 vCPUs (Intel Xeon).", "HSE06+SOC single point with band energies (10 atoms, 16 k-points, bands at 2 k-points): 70 s on 16 vCPUs (Intel Xeon).", "Together these used 27 vCPU-minutes."]}}